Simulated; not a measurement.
{"formula": "Eu3VO5(OH)3", "space_group": "P2_1/m", "property": "plasma frequency and Fermi velocity", "method": {"name": "r²SCAN", "program": "The DFT code and BoltzTraP2 26.3.1", "known_error": "In our tests on 28 metals, its plasma frequencies missed the measured ones by 13% in the median and were mostly too high, most of all in the magnets Fe and FeSn, at 1.7 and 2.6 times the measured."}, "notes": ["BoltzTraP2 interpolated the bands from 484 irreducible k-points. The sums over the Fermi surface are at 300 K, without spin–orbit coupling. The plasma frequency is Drude's, unscreened. All electrons are taken to have one mean free path λ, which isn't calculated. Correlations that make electrons heavier are left out.", "r²SCAN puts europium's filled 4f states too high, so the real crystal may be a semiconductor, with no Fermi surface.", "These are the figures of the magnetic order that is given, and can change much with that order.", "The remaining notes are on the crystal's structure and ground state.", "r²SCAN can make the volume of a compound of divalent Eu 5% too small. It also binds trivalent Eu too weakly, by about 0.6 eV for each Eu atom beyond its usual error, in our test against measurement.", "r²SCAN can choose the wrong magnetic order in a metal."], "caution": "Some of these results are doubtful; see the notes after them.", "values": {"plasma_frequency_eV": 0.21, "rms_fermi_velocity_1e5_m_per_s": 0.12, "resistivity_times_mean_free_path_1e-16_ohm_m2": 153, "lowest_plasma_frequency_eV": 0.12, "highest_plasma_frequency_eV": 0.26, "resistivity_times_mean_free_path_along_best_axis_1e-16_ohm_m2": 108, "resistivity_times_mean_free_path_along_worst_axis_1e-16_ohm_m2": 374, "spin_polarisation_of_current_percent": 100}, "structure": {"cell": {"a": 5.58, "b": 10.429, "c": 6.199, "beta": 105.06}, "sites": [["Eu", "2e", 0.2307, 0.25, 0.1953], ["Eu", "4f", 0.3179, 0.0455, 0.7042], ["V", "2e", 0.8128, 0.25, 0.5185], ["O", "2e", 0.4611, 0.25, 0.9072], ["O", "2e", 0.9476, 0.25, 0.7951], ["O", "4f", 0.014, 0.6291, 0.5983], ["O", "4f", 0.2672, 0.0214, 0.0686], ["O", "4f", 0.4445, 0.6333, 0.5361], ["H", "2e", 0.6368, 0.25, 0.9174], ["H", "4f", 0.1516, 0.5403, 0.0987]], "relaxed_in": "r²SCAN", "starting_structure": "a guess, made by putting other elements into another crystal's structure, and relaxing or resizing it with learned potentials"}, "ground_state": {"method": "r²SCAN", "program": "dft", "energy_above_hull_meV_per_atom": 0, "magnetic_order": "ferromagnetic", "kind_of_order_is_decided_in_this_method": false}, "notes_on_the_results": {"notes": ["The plasma frequency is 0.26 eV along b, 0.22 at 3° from a and 0.12 at 3° from the normal to the ab plane, with a root mean square of 0.21.", "The resistivity times λ is 108 × 10⁻¹⁶ Ω m² along b, 130 along a and 374 normal to the ab plane, with a harmonic mean of 153.", "The mean plasma frequency is 0.21 eV for the majority spin and 0.00 eV for the minority spin, which add in squares. In these sums the two spins have 1.32 and 0.00 states per eV and atom. With one relaxation time, the current's spin polarisation is 100%, in favour of the majority spin.", "A plasma frequency under 0.2 eV may be mostly the k-mesh's noise.", "The remaining notes are on the crystal's structure and ground state.", "Its Eu has a moment of about 6 μB, which marks it as trivalent, or nearly so. The real trivalent ion has no moment in its ground state, since its orbital moment, which is left out here, cancels its spin. r²SCAN also puts its one empty majority-spin 4f level at or just above the Fermi level, which closes any real gap or makes it far too narrow.", "The magnetic order is undecided, since the lowest states are too close to rank with confidence.", "The ground state's Fermi level lies less than 0.1 eV above a gap of about 0.4 eV, with 2 electrons between them for every 30 atoms, and about 0.1 eV below a gap of about 0.8 eV, with 4 holes between them for every 30 atoms. r²SCAN puts europium's filled 4f states too high, which often closes a gap, and then makes its magnetic order unreliable. In that functional the crystal's electrons nearly fill whole bands, so the real one may well be a semiconductor."]}, "run_times": {"this_property": ["r²SCAN single point with band energies, 8 runs (30 atoms, 288 k-points, spin-polarised): from 46 s (bands at 78 k-points) to 2.5 min (bands at 160 k-points) on 16 vCPUs, summing to 10 min.", "BoltzTraP2, band interpolation and Boltzmann transport, 3 runs (30 atoms, 8 bands): from 2 s (78 irreducible k-points) to 3 s (484 irreducible k-points) on 4 vCPUs (Intel Xeon), summing to 8 s.", "Together these used 2.7 vCPU-hours."]}}